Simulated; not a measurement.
{"material": "Cmcm Zr₃AlN(010) on Cmcm SrSn(010)", "family": "joints between two conductors", "design": {"substrate": "SrSn", "film": "Zr3AlN", "fit": 1}, "method": "One abrupt interface between two stoichiometric slabs in vacuum, at 0 K, with the film strained to the substrate. Indices are on the axes of each space group's standard setting. Each crystal was relaxed beforehand in r²SCAN+rVV10 in VASP. The learned potential PET-MAD ranked its faces and endings, and with D3 chose the arrangement, and but for magnetic metals and some other magnets set the film's thinning and inner displacements and each slab's far face, which DFT holds as they are. r²SCAN+rVV10 in our DFT code (PAW, 480 eV, dipole correction) relaxed up to 6 Å on each side of the interface, and the same atoms of each slab alone, for up to three pairs of endings. The values are those of the pair with the highest work of separation less the cost of its two cuts, which is the potential's less what the bare slabs gain in DFT.", "check_against_measurements": {"summary": "The works were compared with published values for 30 pairs. The 6 pairs of solid elements, whose values rest on estimated surface energies, were 0.27 J/m² off (root mean square), but the 24 of a metal on a carbide, nitride or boride, mostly measured as liquid drops and then raised by 28% (the median by which the solid metals' calculated surface energies exceed their liquids' measured surface tensions), were 1.3 J/m² too high on average, and their differences hardly beat predicting none (1.15 against 1.26 J/m²). The work functions of 41 faces, nearly all of elements, were 0.31 eV off, and 0.11 eV too low on average. Works between other compounds, and the distance, are unchecked. About a fifth of the library was added after this comparison: most of its magnets, ordered alloys and semimetals, every crystal of over 24 atoms, and those with Pr, Nd or a noble gas.", "properties": {"work of separation": {"bar": "missed, with an error in a change of 1.18 J/m², against a bar of 0.45 and 1.44 for predicting no change", "least_change_taken_as_resolved": "1.45 J/m²"}, "contact potential": {"bar": "missed, with an error in a change of 0.41 eV, against a bar of 0.30 and 0.82 for predicting no change", "least_change_taken_as_resolved": "0.45 eV"}}}, "warnings": ["Nothing tests how far the two crystals would react in time, or whether this interface could be grown. Other faces, endings or oxygen contents can give very different values."], "substrate": {"formula": "SrSn", "space_group": "Cmcm", "lattice_lengths_A": [5.071, 12.067, 4.5], "face": "(010)", "cells_in_the_ending": 1, "outer_planes_before_relaxing": "Sr, Sn at 0.7 Å, Sn at 2.6 Å", "on_the_relaxed_bare_face": "each element's outermost atom lies at a depth of 0.0 Å for Sr and 0.6 Å for Sn", "bare_work_function_eV": 2.06}, "film": {"formula": "Zr3AlN", "space_group": "Cmcm", "lattice_lengths_A": [3.361, 11.527, 8.983], "face": "(010)", "cells_in_the_ending": 1, "outer_planes_before_relaxing": "Zr₂, Zr at 0.9 Å, N₂ at 1.5 Å, Zr at 2.0 Å", "on_the_relaxed_bare_face": "each element's outermost atom lies at a depth of 0.0 Å for Zr, 1.3 Å for N and 4.2 Å for Al", "note": "The lattice lengths are the unstrained crystal's, and the bare levels the strained film's.", "bare_work_function_eV": 3.95}, "fit": "3 cells of Zr₃AlN(010) on 4 of SrSn(010), with [001] along [001], in 91.3 Å² and 92 atoms; the film is strained by +0.6% and +0.2% in the plane and −0.1% along its normal", "values": {"work_of_separation_J_per_m2": 1.75, "shortest_distance_across_A": 3.01, "contact_potential_eV": 1.89}, "standard_errors": {}, "definitions": {"work_of_separation_J_per_m2": "The energy to part the interface into two relaxed slabs, with the film still strained.", "shortest_distance_across_A": "The shortest distance between an atom of the substrate and one of the film.", "contact_potential_eV": "The film's work function less the substrate's, on the bare faces that join."}, "search": ["the learned potential PET-MAD, with D3's dispersion, relaxed 30 placings of 3 pairs of endings, and has a work of separation of 1.77 J/m² for this one", "SrSn ends, before relaxing and in one cell of its face, in Sr, Sn at 0.7 Å, Sn at 2.6 Å", "Zr₃AlN ends, before relaxing and in one cell of its face, in Zr₂, Zr at 0.9 Å, N₂ at 1.5 Å, Zr at 2.0 Å"], "other_endings": ["in the same DFT with Zr₃AlN ending in Al₂, Zr₂ at 1.5 Å, Zr at 2.4 Å, N₂ at 2.9 Å, which ranks 0.15 J/m² behind: contact potential +2.06 eV and work of separation 1.60 J/m², with a bare work function of 4.12 eV for Zr₃AlN and Al–Sn nearest across (its joined cell's furthest atom, of Al, moved 0.29 Å)", "in the same DFT with Zr₃AlN ending in Al, Zr₂ at 1.5 Å, Zr at 2.4 Å, N₂ at 2.9 Å (the cut goes through a plane of Al₂, and leaves it partly filled, with Al), which ranks 0.50 J/m² behind: contact potential +2.72 eV and work of separation 1.20 J/m², with a bare work function of 4.78 eV for Zr₃AlN and Al–Sn nearest across (its joined cell's furthest atom, of Sn, moved 1.41 Å; less sure, for a rearranged joined cell)"], "bonding": "shortest distance across 3.01 Å (Zr–Sn, the film's atom first); contacts within 1.17 times their covalent radii and 0.7 Å of both atoms' shortest: Zr–Sn 6.6 per nm² at 3.01–3.15 Å, Zr–Sr 13.1 per nm² at 3.41–4.11 Å", "structure": {"cell_A": [[8.999, 0.0, 0.0], [0.0, 10.142, 0.0], [0.0, 0.0, 34.56]], "symbols": "Sr Sn Sn Sr Sr Sn Sn Sr Sr Sn Sn Sr Sr Sn Sn Sr Sr Sn Sn Sr Sr Sn Sn Sr Sr Sn Sn Sr Sr Sn Sn Sr Al Al Zr Zr Zr N N Zr Zr Zr Al Al Zr Zr Zr N N Zr Zr Zr Al Al Zr Zr Zr N N Zr Zr Zr Al Al Zr Zr Zr N N Zr Zr Zr Al Al Zr Zr Zr N N Zr Zr Zr Al Al Zr Zr Zr N N Zr Zr Zr", "substrate_atoms": 32, "positions_from_the_learned_potential_A": [[1.13, 2.54, 6.52], [3.37, 5.07, 7.03], [1.13, 0.0, 8.99], [3.37, 2.54, 9.7], [1.09, 0.07, 12.41], [3.37, 2.54, 13.16], [1.18, 2.54, 15.4], [3.37, 5.2, 15.33], [1.13, 7.61, 6.52], [3.37, 0.0, 7.03], [1.13, 5.07, 8.99], [3.37, 7.61, 9.7], [1.09, 5.0, 12.41], [3.37, 7.61, 12.97], [1.11, 7.61, 14.97], [3.38, 10.02, 15.32], [5.63, 2.54, 6.52], [7.87, 5.07, 7.03], [5.63, 0.0, 8.99], [7.87, 2.54, 9.7], [5.66, 0.08, 12.41], [7.87, 2.54, 13.37], [5.57, 2.54, 15.4], [7.88, 5.11, 15.66], [5.63, 7.61, 6.52], [7.87, 0.0, 7.03], [5.63, 5.07, 8.99], [7.87, 7.61, 9.7], [5.66, 5.0, 12.41], [7.87, 7.61, 13.07], [5.64, 7.61, 14.98], [7.88, 10.11, 15.66], [7.88, 0.85, 28.04], [3.39, 9.31, 27.88], [0.74, 9.31, 26.61], [6.03, 9.3, 26.61], [3.38, 0.85, 25.62], [1.13, 0.86, 25.16], [5.65, 0.85, 25.16], [7.89, 0.85, 24.63], [1.51, 9.31, 23.69], [5.26, 9.31, 23.69], [7.88, 9.3, 22.29], [3.39, 0.84, 22.32], [0.74, 0.86, 20.88], [6.03, 0.86, 20.88], [3.38, 9.3, 20.01], [1.17, 9.29, 19.39], [5.59, 9.29, 19.39], [7.88, 2.54, 18.86], [1.59, 0.87, 18.05], [5.17, 0.87, 18.04], [7.88, 4.23, 28.04], [3.39, 2.55, 27.88], [0.74, 2.55, 26.61], [6.03, 2.54, 26.61], [3.38, 4.24, 25.62], [1.13, 4.24, 25.16], [5.65, 4.23, 25.16], [7.89, 4.23, 24.63], [1.51, 2.55, 23.69], [5.26, 2.54, 23.69], [7.88, 2.54, 22.3], [3.39, 4.25, 22.32], [0.74, 4.22, 20.88], [6.03, 4.23, 20.88], [3.38, 2.54, 20.05], [1.16, 2.54, 19.4], [5.61, 2.54, 19.4], [7.88, 5.92, 19.0], [1.6, 4.21, 18.05], [5.17, 4.21, 18.05], [7.88, 7.61, 28.04], [3.39, 5.93, 27.88], [0.74, 5.93, 26.61], [6.03, 5.92, 26.61], [3.38, 7.62, 25.62], [1.13, 7.62, 25.16], [5.65, 7.61, 25.16], [7.89, 7.62, 24.63], [1.51, 5.93, 23.69], [5.26, 5.93, 23.69], [7.88, 5.93, 22.29], [3.38, 7.62, 22.31], [0.76, 7.61, 20.87], [6.0, 7.61, 20.87], [3.38, 5.93, 20.01], [1.17, 5.94, 19.4], [5.59, 5.94, 19.39], [7.88, 9.3, 19.0], [1.57, 7.61, 17.96], [5.19, 7.61, 17.96]], "relaxed_positions_A": [[1.13, 2.54, 6.52], [3.37, 5.07, 7.03], [1.13, 0.0, 8.99], [3.37, 2.54, 9.7], [1.09, 0.09, 12.42], [3.37, 2.54, 13.12], [1.16, 2.54, 15.41], [3.37, 5.13, 15.35], [1.13, 7.61, 6.52], [3.37, 0.0, 7.03], [1.13, 5.07, 8.99], [3.37, 7.61, 9.7], [1.09, 4.99, 12.42], [3.37, 7.61, 12.96], [1.18, 7.61, 15.01], [3.37, 10.09, 15.35], [5.63, 2.54, 6.52], [7.87, 5.07, 7.03], [5.63, 0.0, 8.99], [7.87, 2.54, 9.7], [5.66, 0.09, 12.42], [7.87, 2.54, 13.41], [5.59, 2.54, 15.41], [7.87, 5.12, 15.7], [5.63, 7.61, 6.52], [7.87, 0.0, 7.03], [5.63, 5.07, 8.99], [7.87, 7.61, 9.7], [5.66, 4.99, 12.42], [7.87, 7.61, 13.15], [5.57, 7.61, 15.01], [7.87, 10.1, 15.71], [7.87, 0.85, 28.08], [3.38, 9.3, 27.91], [0.73, 9.3, 26.65], [6.02, 9.3, 26.65], [3.37, 0.85, 25.66], [1.12, 0.85, 25.19], [5.64, 0.85, 25.19], [7.88, 0.85, 24.66], [1.5, 9.3, 23.73], [5.25, 9.3, 23.73], [7.87, 9.29, 22.31], [3.37, 0.84, 22.3], [0.75, 0.86, 20.91], [6.0, 0.86, 20.91], [3.38, 9.29, 19.98], [1.17, 9.3, 19.42], [5.58, 9.3, 19.42], [7.87, 2.54, 18.9], [1.5, 0.86, 18.05], [5.25, 0.86, 18.05], [7.87, 4.23, 28.08], [3.38, 2.54, 27.91], [0.73, 2.54, 26.65], [6.02, 2.54, 26.65], [3.37, 4.23, 25.66], [1.12, 4.23, 25.19], [5.64, 4.23, 25.19], [7.88, 4.23, 24.66], [1.5, 2.54, 23.73], [5.25, 2.54, 23.73], [7.87, 2.54, 22.32], [3.37, 4.24, 22.3], [0.75, 4.22, 20.91], [6.0, 4.22, 20.91], [3.38, 2.54, 20.0], [1.15, 2.54, 19.42], [5.6, 2.54, 19.42], [7.87, 5.92, 19.03], [1.5, 4.22, 18.05], [5.25, 4.22, 18.05], [7.87, 7.61, 28.08], [3.38, 5.92, 27.91], [0.73, 5.92, 26.65], [6.02, 5.92, 26.65], [3.37, 7.61, 25.66], [1.12, 7.61, 25.19], [5.64, 7.61, 25.19], [7.88, 7.61, 24.66], [1.5, 5.92, 23.73], [5.25, 5.92, 23.73], [7.87, 5.93, 22.31], [3.37, 7.61, 22.31], [0.77, 7.61, 20.9], [5.98, 7.61, 20.9], [3.38, 5.93, 19.98], [1.17, 5.93, 19.42], [5.58, 5.93, 19.42], [7.87, 9.3, 19.03], [1.54, 7.61, 18.0], [5.21, 7.61, 18.0]], "largest_force_eV_per_A": 0.054}, "run_times": ["structure search with the learned potential PET-MAD and D3 (92 atoms): 128 s on 16 vCPUs (AMD EPYC).", "r²SCAN+rVV10 relaxation of a slab in our DFT code, 6 runs (60 to 92 atoms): 35 to 206 s each on 16 vCPUs (AMD EPYC, Intel Xeon).", "r²SCAN+rVV10 single point of a slab in our DFT code, 6 runs (60 to 92 atoms): 59 to 201 s each on 16 vCPUs (AMD EPYC, Intel Xeon).", "r²SCAN+rVV10 relaxation of a slab in our DFT code (32 atoms): 115 s on 16 vCPUs (Intel Xeon).", "r²SCAN+rVV10 single point of a slab in our DFT code (32 atoms): 64 s on 16 vCPUs (AMD EPYC)."]}